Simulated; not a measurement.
{"formula": "BiGaHfO5", "space_group": "C2/c", "property": "Bader charges", "method": {"name": "r²SCAN, with Bader's analysis of the density", "program": "our DFT code", "known_error": "In our tests on over 100 crystals, our DFT code's and VASP's mean charges of an element differed by 0.01 e in the median, and by about 0.3 e at most, in perchlorates, where our DFT code's match a calculation with all the electrons."}, "notes": ["A Bader charge is not an oxidation state: in a salt it's usually smaller, and in an alloy it also counts how the atoms share the space.", "Our own script averages the atoms' charges, and gives any maximum of the density on a bond between two like atoms of a non-metal or metalloid to those atoms.", "The values leave out spin–orbit coupling.", "The remaining notes are on the crystal's structure and ground state.", "With spin–orbit coupling a gap in r²SCAN is usually too narrow, so it needn't be nearer the real one than the gap without."], "values": {"mean_charges_e": {"Bi": 2.02, "Ga": 1.93, "Hf": 2.73, "O": -1.34}, "mean_basin_volumes_Å3": {"Bi": 18.5, "Ga": 8.7, "Hf": 9.9, "O": 14.3}}, "structure": {"cell": {"a": 6.813, "b": 9.294, "c": 7.462, "beta": 113.07}, "sites": [["Bi", "4e", 0, 0.3276, 0.25], ["Ga", "4e", 0, 0.678, 0.25], ["Hf", "4a", 0, 0, 0], ["O", "4e", 0, 0.0882, 0.25], ["O", "8f", 0.1156, 0.2067, 0.6142], ["O", "8f", 0.1847, 0.4446, 0.9284]], "relaxed_in": "r²SCAN", "starting_structure": "a calculated one from the Alexandria database"}, "ground_state": {"method": "r²SCAN", "program": "our DFT code", "energy_above_hull_meV_per_atom": 80, "magnetic_order": "none"}, "notes_on_the_results": {"notes": ["The remaining notes are on the crystal's structure and ground state.", "Without spin–orbit coupling, a wide gap in r²SCAN of an oxide of Bi is typically within about 10% of the measured edge of absorption."]}, "run_times": {"this_property": ["Our DFT code, r²SCAN single point with Bader charges (16 atoms, 175 k-points): 10 s on 16 vCPUs (AMD EPYC)."]}}